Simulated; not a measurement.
{"formula": "AgV2AsO8", "space_group": "P-3m1", "property": "electric field gradients and quadrupole couplings", "method": {"name": "r²SCAN", "program": "dft", "known_error": "In our tests on 74 crystals, 83 quadrupole couplings of various elements lay typically 10% from the measured ones, and within 25% four times in five, though small ones can be far off."}, "notes": ["The gradients are for atoms at rest. Vzz is the tensor's principal value of largest size. A coupling is the size of eQVzz/h, for the isotope's tabulated quadrupole moment Q (Stone, IAEA, INDC(NDS)-0833, 2021). A site's number counts its element's sites in the structure's order.", "The remaining notes are on the crystal's structure and ground state.", "r²SCAN puts Cu's and Ag's filled d levels too high, so such a compound's gap is typically 0.8 to 1.5 eV too narrow, and can close."], "values": {"sites": {"Ag": {"Vzz_1e21_V_per_m2": -6.7, "asymmetry": 0.0}, "V": {"Vzz_1e21_V_per_m2": -2.92, "asymmetry": 0.0, "isotope": "51V", "quadrupole_coupling_size_MHz": 3.68, "highest_NQR_line_MHz": 0.788}, "As": {"Vzz_1e21_V_per_m2": 0.33, "asymmetry": 0.0, "Vzz_axis": "along c", "isotope": "75As", "quadrupole_coupling_size_MHz": 2.5, "highest_NQR_line_MHz": 1.25}, "O1": {"Vzz_1e21_V_per_m2": 0.79, "asymmetry": 0.0, "isotope": "17O", "quadrupole_coupling_size_MHz": 0.49, "highest_NQR_line_MHz": 0.147}, "O2": {"Vzz_1e21_V_per_m2": 11.0, "asymmetry": 0.14, "isotope": "17O", "quadrupole_coupling_size_MHz": 6.82, "highest_NQR_line_MHz": 2.04}}}, "structure": {"cell": {"a": 5.394, "c": 6.414}, "sites": [["Ag", "1a", 0, 0, 0], ["V", "2d", "1/3", "2/3", 0.2483], ["As", "1b", 0, 0, 0.5], ["O", "2d", "1/3", "2/3", -0.001], ["O", "6i", 0.1549, 0.8451, 0.3313]], "relaxed_in": "r²SCAN", "starting_structure": "a calculated one from the Alexandria database"}, "ground_state": {"method": "r²SCAN", "program": "dft", "energy_above_hull_meV_per_atom": 82, "magnetic_order": "none"}, "notes_on_the_results": {"notes": ["By Löwdin's projections, As's p orbital along the axis of Vzz holds 0.65 electrons, and the two across it 0.65 each on average. These counts move charge from anions to cations, so they compare only between sites with like neighbours, and to about 0.03 electron. In our tests an imbalance of under 0.2 electron followed the gradient poorly."]}, "run_times": {"this_property": ["r²SCAN single point with electric field gradients (12 atoms, 288 k-points): 11 s on 4 vCPUs (AMD EPYC).", "r²SCAN single point (12 atoms, 288 k-points): 11 s on 4 vCPUs (AMD EPYC).", "Together these used 88 vCPU-seconds."]}}